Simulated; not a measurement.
{"formula": "Rb2TcBrCl5", "space_group": "I4mm", "property": "band gap", "method": {"name": "HSE06, without phonons or spin–orbit coupling", "program": "dft", "known_error": "In our one test on a magnet of a 4d or 5d metal HSE06's gap was about 2 eV wider than the measured one, and in 44 magnetic insulators of 3d metals it missed by 0.7 eV on average."}, "notes": ["Whether the gap is direct is judged in the zone of the magnetic cell, which is twice as large as the crystal's primitive cell and folds its bands.", "Excitations within a partly filled d shell can absorb light far below this gap.", "The remaining notes are on the crystal's structure and ground state.", "r²SCAN+rVV10 can choose the wrong magnetic order, or give one to a crystal that really has none."], "structure": {"cell": {"a": 7.058, "c": 9.954}, "sites": [["Rb", "4b", 0, 0.5, 0], ["Tc", "2a", 0, 0, 0.2509], ["Br", "2a", 0, 0, -0.0012], ["Cl", "2a", 0, 0, 0.4889], ["Cl", "8c", 0.2367, 0.2367, 0.2496]], "relaxed_in": "r²SCAN+rVV10", "starting_structure": "a calculated one from the Alexandria database"}, "values": {"band_gap_eV": 3.15, "gap_type": "direct", "least_direct_gap_eV": 3.15}, "ground_state": {"method": "r²SCAN+rVV10", "program": "dft", "energy_above_hull_meV_per_atom": 4, "band_gap_eV": 1.99, "magnetic_order": "antiferromagnetic"}, "run_times": {"this_property": ["HSE06 single point with band energies (18 atoms, 3×3×3 k-mesh, bands at 6 k-points, spin-polarised): 46 s on 16 vCPUs (AMD EPYC)."]}}